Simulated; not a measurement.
{"formula": "TiWP2", "space_group": "P-3m1", "property": "plasma frequency and Fermi velocity", "method": {"name": "r²SCAN", "program": "The DFT code and BoltzTraP2 26.3.1", "known_error": "In our tests on 28 metals, its plasma frequencies missed the measured ones by 13% in the median and were mostly too high, most of all in the magnets Fe and FeSn, at 1.7 and 2.6 times the measured."}, "notes": ["BoltzTraP2 interpolated the bands from 2719 irreducible k-points. The sums over the Fermi surface are at 300 K, without spin–orbit coupling. The plasma frequency is Drude's, unscreened. All electrons are taken to have one mean free path λ, which isn't calculated. Correlations that make electrons heavier are left out."], "values": {"plasma_frequency_eV": 3.44, "rms_fermi_velocity_1e5_m_per_s": 3.99, "resistivity_times_mean_free_path_1e-16_ohm_m2": 17.5, "lowest_plasma_frequency_eV": 3.02, "highest_plasma_frequency_eV": 3.63, "resistivity_times_mean_free_path_along_best_axis_1e-16_ohm_m2": 15.8, "resistivity_times_mean_free_path_along_worst_axis_1e-16_ohm_m2": 22.6}, "structure": {"cell": {"a": 3.235, "c": 6.498}, "sites": [["Ti", "1a", 0, 0, 0], ["W", "1b", 0, 0, 0.5], ["P", "2d", "1/3", "2/3", 0.2513]], "relaxed_in": "r²SCAN", "starting_structure": "a calculated one from the Alexandria database"}, "ground_state": {"method": "r²SCAN", "program": "dft", "energy_above_hull_meV_per_atom": 69, "magnetic_order": "none"}, "notes_on_the_results": {"notes": ["The plasma frequency is 3.63 eV in the ab plane and 3.02 along c, with a root mean square of 3.44. On their own k-mesh, these sums have 0.42 states per eV and atom at the Fermi level.", "The resistivity times λ is 15.8 × 10⁻¹⁶ Ω m² in the ab plane and 22.6 along c, with a harmonic mean of 17.5.", "The remaining notes are on the crystal's structure and ground state.", "The crystal lies 69 meV per atom above another structure of this formula, one from the Materials Project in space group Imm2."]}, "run_times": {"this_property": ["r²SCAN single point with band energies, 5 runs (4 atoms, 864 k-points): from 8 s (bands at 144 k-points) to 14 s (bands at 320 k-points) on 4 vCPUs (Intel Xeon), summing to 60 s.", "r²SCAN single point with band energies, 2 runs (4 atoms, 864 k-points): 4 s (bands at 1,030 k-points) and 6 s (bands at 2,719 k-points) on 16 vCPUs (AMD EPYC).", "BoltzTraP2, band interpolation and Boltzmann transport, 4 runs (4 atoms, 3 bands): from 4 s (144 irreducible k-points) to 44 s (2,719 irreducible k-points) on 4 vCPUs (Intel Xeon), summing to 61 s.", "Together these used 11 vCPU-minutes."]}}